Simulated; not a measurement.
{"formula": "Rb3CdBr5", "space_group": "I4/mcm", "property": "effective masses", "method": {"name": "r²SCAN+rVV10 without spin–orbit coupling or phonons, as the bare bands' conductivity masses, averaged over each edge's carriers at 300 K", "program": "The DFT code and BoltzTraP2 26.3.1", "known_error": "We have no test on bands as narrow as its holes', whose masses depend strongly on the functional, and whose real carriers often hop as small polarons, while in our tests the electrons' masses of 12 semiconductors were 8% off HSE06's."}, "notes": ["A carrier's mass is the harmonic mean over directions.", "The distance to the next band is the least at one k-point, among the states within 0.1 eV of the edge.", "A density-of-states mass gives the effective density of states at 300 K, and can lie under the conductivity mass where a band isn't parabolic.", "Coordinates of k are in the reciprocal axes of the conventional cell.", "The remaining notes are on the crystal's structure and ground state.", "The gap of a halide in r²SCAN+rVV10 is typically 25 to 35% too narrow, by our tests."], "structure": {"cell": {"a": 8.978, "c": 15.648}, "sites": [["Rb", "4a", 0, 0, 0.25], ["Rb", "8h", 0.1513, 0.6513, 0], ["Cd", "4b", 0, 0.5, 0.25], ["Br", "4c", 0, 0, 0], ["Br", "16l", 0.1594, 0.6594, 0.3528]], "relaxed_in": "r²SCAN+rVV10", "starting_structure": "a calculated one from the Alexandria database"}, "values": {"electron_mass_mₑ": 0.47, "electron_masses_by_direction_mₑ": {"in the ab plane": 0.49, "along c": 0.44}, "electron_density_of_states_mass_mₑ": 0.45, "effective_density_of_conduction_states_at_300_K_per_cm3": 7.7e+18, "conduction_bottom_at": "Γ", "distance_to_the_next_conduction_band_eV": 1.02, "hole_mass_mₑ": 4.9, "hole_masses_by_direction_mₑ": {"in the ab plane": 4.4, "along c": 6.1}, "hole_density_of_states_mass_mₑ": 3.6, "effective_density_of_valence_states_at_300_K_per_cm3": 1.7e+20, "valence_top_at": "zone-boundary point k = (0, 0, 1)", "distance_to_the_next_valence_band_eV": 0.04}, "ground_state": {"method": "r²SCAN+rVV10", "program": "dft", "energy_above_hull_meV_per_atom": 28, "magnetic_order": "none"}, "run_times": {"this_property": ["r²SCAN+rVV10 single point with band energies, 5 runs (18 atoms, 16 k-points): from 15 s (bands at 18 k-points) to 2.0 min (bands at 320 k-points) on 16 vCPUs (Intel Xeon), summing to 4.4 min.", "BoltzTraP2, band interpolation and Boltzmann transport (18 atoms, 7 bands, 148 irreducible k-points): 4 s on 4 vCPUs (AMD EPYC).", "Together these used 70 vCPU-minutes."]}}